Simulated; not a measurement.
{"formula": "Sr3OsN3", "space_group": "P6_3/m", "property": "electric field gradients and quadrupole couplings", "method": {"name": "r²SCAN", "program": "dft", "known_error": "These runs use the DFT code's usual PAW data, as the ground state did."}, "notes": ["The gradients are for atoms at rest. Vzz is the tensor's principal value of largest size. A coupling is the size of eQVzz/h, for the isotope's tabulated quadrupole moment Q (Stone, IAEA, INDC(NDS)-0833, 2021).", "Spin–orbit coupling is left out, which can move the gradients at and beside Os. In our tests it moved some heavy elements' by next to nothing, and Bi's in Bi₂Se₃ by over half.", "We haven't compared a gradient at Os with measurement, so the known error doesn't cover it.", "The gradients are those of the magnetic state, whose order, uneven filling of the orbitals or slight distortion can give a site a gradient or an asymmetry that the structure's symmetry forbids. Where it makes a site's atoms differ, the largest is given. An NQR line leaves out the hyperfine field of that order, which would split it.", "The gradient at Os depends on how its open d shell is filled, which spin–orbit coupling, left out here, can change. In our tests on four salts of Fe with nearly degenerate d orbitals, the splittings were mostly 1.6 to 3 times too large.", "The remaining notes are on the crystal's structure and ground state.", "The magnetic orders were compared without spin–orbit coupling, which is strong on Os, and can change which is lowest.", "r²SCAN can choose the wrong magnetic order, or give one to a crystal that really has none."], "caution": "The crystal's structure or ground state is in some doubt; see the notes after the results.", "structure": {"cell": {"a": 7.769, "c": 5.315}, "sites": [["Sr", "6h", 0.3569, 0.0966, 0.25], ["Os", "2c", "1/3", "2/3", 0.25], ["N", "6h", 0.1072, 0.6897, 0.25]], "relaxed_in": "r²SCAN", "starting_structure": "a calculated one from the Materials Project"}, "values": {"sites": {"Sr": {"Vzz_1e21_V_per_m2": 6.94, "asymmetry": 0.03, "isotope": "87Sr", "quadrupole_coupling_size_MHz": 51.2, "highest_NQR_line_MHz": 8.53}, "Os": {"Vzz_1e21_V_per_m2": 31.1, "asymmetry": 0.0, "Vzz_axis": "along c", "isotope": "189Os", "quadrupole_coupling_size_MHz": 647, "highest_NQR_line_MHz": 324}, "N": {"Vzz_1e21_V_per_m2": -0.89, "asymmetry": 0.08, "isotope": "14N", "quadrupole_coupling_size_MHz": 0.441, "highest_NQR_line_MHz": 0.34}}}, "ground_state": {"method": "r²SCAN", "program": "dft", "energy_above_hull_meV_per_atom": 0, "magnetic_order": "antiferromagnetic"}, "notes_on_the_results": {"notes": ["By Löwdin's projections in the DFT code, Os's d orbitals hold 6.39 electrons, and dxy + dx²−y² − (dxz + dyz)/2 − dz² is −0.75, with z along the axis of Vzz. These counts move charge from anions to cations, so they compare only between sites with like neighbours, and to about 0.03 electron. A positive imbalance makes Vzz more positive, but uneven p orbitals, which aren't counted, often outweigh it.", "The remaining notes are on the crystal's structure and ground state.", "Calculated moments can open a gap as narrow as this crystal's in one that is really a metal, as r²SCAN's do in TaSe₂, though a real gap may also be wider."]}, "run_times": {"this_property": ["r²SCAN single point with electric field gradients (14 atoms, 175 k-points, spin-polarised): 2.6 min on 4 vCPUs (Intel Xeon).", "r²SCAN single point (14 atoms, 175 k-points, spin-polarised): 27 s on 16 vCPUs (Intel Xeon).", "Together these used 18 vCPU-minutes."]}}